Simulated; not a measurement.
{"formula": "Y2TeO6", "space_group": "P2_12_12_1", "property": "refractive index and optical absorption", "method": {"name": "r²SCAN by independent particles, moved to HSE06's gap, without excitons, local fields, phonons or spin–orbit coupling", "program": "dft", "known_error": "In our tests on 54 crystals with direct gaps over 1.2 eV, it missed the refractive index measured below the gap by 3% on average, while Abbe numbers were about a quarter too high, and absorption near the edge was often only half the measured."}, "notes": ["If p, d or f levels of Te form a band edge, spin–orbit coupling mixes them, which can brighten a weak or forbidden transition, though not one that parity forbids, and can shrink the spread between polarisations.", "The remaining notes are on the crystal's structure and ground state.", "The gap in r²SCAN is typically 20 to 30% too narrow, by our tests."], "caution": "The crystal's structure or ground state is in some doubt; see the notes after the results.", "values": {"refractive_index_at_long_wavelengths": 1.88, "electronic_permittivity": 3.55, "refractive_index_at_589_nm": 1.91, "refractive_index_at_589_nm_by_polarisation": {"along a": 1.91, "along b": 1.9, "along c": 1.92}, "birefringence_at_long_wavelengths": 0.016, "birefringence_at_589_nm": 0.017, "abbe_number": 49, "onset_of_direct_absorption_at_1_per_μm_eV": 5.64, "onset_above_band_gap_eV": 0.38, "onset_of_direct_absorption_at_10_per_μm_eV": 6.0, "direct_absorption_at_589_nm_per_μm": 0, "efficiency_of_an_ideal_solar_cell_0.5_μm_thick_by_direct_absorption_percent": 0.0}, "structure": {"cell": {"a": 5.264, "b": 9.074, "c": 9.944}, "sites": [["Y", "4a", 0.02, 0.1037, 0.4619], ["Y", "4a", 0.0381, 0.2173, 0.8649], ["Te", "4a", 0.0386, 0.4949, 0.352], ["O", "4a", 0.0858, 0.8452, 0.0289], ["O", "4a", 0.1676, 0.9482, 0.2985], ["O", "4a", 0.1824, 0.6402, 0.8214], ["O", "4a", 0.1874, 0.6402, 0.2386], ["O", "4a", 0.2321, 0.1139, 0.0701], ["O", "4a", 0.2428, 0.5853, 0.4944]], "relaxed_in": "r²SCAN", "starting_structure": "a measured one from the Crystallography Open Database"}, "ground_state": {"method": "r²SCAN", "program": "dft", "energy_above_hull_meV_per_atom": 0, "magnetic_order": "none"}, "notes_on_the_results": {"notes": ["Every transition is moved up by 1.13 eV, which makes the least direct gap 5.30 eV, as in HSE06. The band gap in HSE06 is 5.26 eV, and without phonons nothing is absorbed between the two.", "The transition across r²SCAN's least direct gap, at Γ, is weak: its Kane energy 2|p|²/m is 0.24 eV, as a mean over polarisations (0.01 along a, 0.52 along b and 0.19 along c). That is summed over the 3 transitions within about 0.03 eV of the lowest. The first transition at that point whose mean Kane energy is 1 eV or more lies 0.41 eV higher.", "Direct absorption that is under 1 per μm, but can still matter in a thick piece, begins at the least direct gap of 5.30 eV.", "Some polarisation reaches 1 per μm at 5.54 eV, and at 5.72 eV all of them do, a spread of 0.18 eV. By axis, it is first reached at 5.72 eV along a, 5.54 eV along b and 5.60 eV along c.", "Up to 12 eV, the mean ε₂, smoothed, has peaks of 1.7 at 6.8 eV and 7.6 at 10.7 eV.", "The onsets share the error of HSE06's gap. In our tests on crystals other than halides to which it gave 4 to 6 eV, HSE06 missed 14 measured band gaps by 0.4 eV on average, nearly always too narrow, and 28 edges of absorption by as much, either way.", "The remaining notes are on the crystal's structure and ground state.", "Learned potentials relaxed some other structures of this formula and put them higher, and DFT didn't calculate them, so one may still be lower."]}, "run_times": {"this_property": ["HSE06 single point with band energies (36 atoms, 12 k-points, bands at 1 k-point): 48 s on 16 vCPUs (AMD EPYC).", "r²SCAN single point with independent-particle optics, 2 runs (36 atoms, 54 k-points): 32 s (1 k-point for the optics, 101 empty bands) and 6.7 min (144 empty bands) on 16 vCPUs (AMD EPYC).", "Together these used 2.1 vCPU-hours."]}}